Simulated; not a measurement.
{"formula": "UH8C14O6", "space_group": "C2/m", "property": "magnetic ground state among collinear orders", "method": {"name": "r²SCAN+rVV10", "program": "dft", "known_error": "On compounds of Ce, Yb and the actinides in our tests, it told rightly whether a magnet has a net moment or is an antiferromagnet in 29 of 41, and gave moments to 30 of 43 that have no magnetic order."}, "notes": ["The values leave out spin–orbit coupling.", "The gap in r²SCAN+rVV10 is typically 20 to 30% too narrow, by our tests.", "With spin–orbit coupling a gap in r²SCAN+rVV10 is usually too narrow, so it needn't be nearer the real one than the gap without."], "structure": {"cell": {"a": 8.88, "b": 14.51, "c": 5.223, "beta": 106.78}, "sites": [["U", "2a", 0, 0, 0], ["H", "8j", 0.1308, 0.2664, 0.2139], ["H", "8j", 0.1335, 0.4342, 0.2147], ["C", "4h", 0, 0.1537, 0.5], ["C", "4h", 0, 0.255, 0.5], ["C", "4h", 0, 0.4491, 0.5], ["C", "8j", 0.0733, 0.3039, 0.3386], ["C", "8j", 0.0741, 0.3991, 0.3404], ["O", "4i", 0.202, 0, 0.0113], ["O", "8j", 0.0475, 0.1115, 0.3253]], "relaxed_in": "r²SCAN+rVV10", "starting_structure": "a measured one from the Crystallography Open Database"}, "values": {"magnetic_order": "none", "kind_of_order_is_decided_in_this_method": true, "net_moment_μB_per_formula_unit": 0.0}, "ground_state": {"method": "r²SCAN+rVV10", "program": "dft", "energy_above_hull_meV_per_atom": 191}, "notes_on_the_results": {"notes": ["No moments survive from a start with parallel spins."]}}